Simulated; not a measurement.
{"formula": "Na2CoTiF8", "space_group": "Cmmm", "property": "band gap", "method": {"name": "HSE06, without phonons or spin–orbit coupling", "program": "dft", "known_error": "In our tests on 44 magnetic insulators of 3d metals, HSE06 missed the measured gap, mostly an edge of absorption, by 0.7 eV on average, and was usually too wide."}, "notes": ["Whether the gap is direct is judged in the zone of the magnetic cell, which is twice as large as the crystal's primitive cell and folds its bands.", "Excitations within a partly filled d shell can absorb light far below this gap.", "The remaining notes are on the crystal's structure and ground state.", "r²SCAN+U can choose the wrong magnetic order, or give one to a crystal that really has none."], "caution": "The crystal's structure or ground state is in some doubt; see the notes after the results.", "structure": {"cell": {"a": 6.835, "b": 7.15, "c": 6.445}, "sites": [["Na", "4k", 0, 0, 0.2433], ["Co", "2b", 0.5, 0, 0], ["Ti", "2c", 0.5, 0, 0.5], ["F", "4g", 0.2243, 0, 0], ["F", "4h", 0.2281, 0, 0.5], ["F", "8n", 0, 0.3227, 0.2822]], "relaxed_in": "r²SCAN+U (U = 2.3 eV on Co and 1.4 eV on Ti)", "starting_structure": "a calculated one from the Alexandria database"}, "values": {"band_gap_eV": 3.33, "gap_type": "direct", "least_direct_gap_eV": 3.33, "sizes_of_the_largest_moments_within_atomic_spheres_μB": {"Co": 2.56}}, "ground_state": {"method": "r²SCAN+U", "program": "dft", "energy_above_hull_meV_per_atom": 61, "band_gap_eV": 2.34, "magnetic_order": "antiferromagnetic", "kind_of_order_is_decided_in_this_method": false}, "notes_on_the_results": {"notes": ["The remaining notes are on the crystal's structure and ground state.", "The magnetic order is undecided, since the lowest states are too close to rank with confidence."]}, "run_times": {"this_property": ["HSE06 single point with band energies (24 atoms, 30 k-points, bands at 4 k-points, spin-polarised): 1.7 min on 16 vCPUs (Intel Xeon)."]}}